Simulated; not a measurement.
{"formula": "CdIn4P4Se", "space_group": "R3m", "property": "point defect", "of": {"defect": "interstitial H"}, "method": {"name": "r²SCAN+rVV10 supercell at one k-point, searched from several starting structures in PBEsol, corrected for its size, and set against HSE06's band edges", "program": "VASP 6.6.1, with our DFT code for the band edges and the permittivity, and pydefect 0.10.1 for the correction", "known_error": "Hydrogen's levels were 0.07 eV from measured ones on average in eight semiconductors; formation energies were 0.5 eV off for Schottky and Frenkel pairs, nearly all in halides, and a like calculation of neutral oxygen vacancies was 0.8 eV off."}, "notes": ["Charges from +1 to −1 were calculated, in a supercell of 70 atoms whose images lie 11.1 Å apart. There, at one mean-value k-point, away from Γ, VASP relaxed twelve defect structures with PBEsol, and then, with r²SCAN+rVV10, the best at each charge that the defect held. A relaxation stops, often at its first step in the second functional, once it is predicted to gain under 4 meV more in the first or 8 meV in the second, and that gain is counted. One that runs out of steps may have up to 50 meV left. The size correction (after Kumagai and Oba) uses a static permittivity of 12.1 to 12.2 by axis.", "H₂ is taken as no richer than at 1000 K and 1 bar, and all else is at 0 K."], "caution": "Some of these results are doubtful; see the notes after them.", "structure": {"cell": {"a": 4.178, "c": 51.618}, "sites": [["Cd", "3a", 0, 0, 0], ["In", "3a", 0, 0, 0.1957], ["In", "3a", 0, 0, 0.3977], ["In", "3a", 0, 0, 0.5945], ["In", "3a", 0, 0, 0.7967], ["P", "3a", 0, 0, 0.0484], ["P", "3a", 0, 0, 0.2455], ["P", "3a", 0, 0, 0.4475], ["P", "3a", 0, 0, 0.8464], ["Se", "3a", 0, 0, 0.645]], "relaxed_in": "r²SCAN+rVV10", "starting_structure": "a calculated one, made by putting other elements into a structure from the Materials Project or the Crystallography Open Database and relaxing it with the learned potential PET-OMat"}, "values": {"host_band_gap_eV": 1.25, "stable_charges": [1, -1], "further_charges_may_be_stable": true, "transition_levels": [{"charges": "+1/-1", "above_valence_band_eV": 1.17, "below_conduction_band_eV": 0.08}], "formation_energy_with_fermi_level_at_valence_band_top_eV": {"+1": 0.64, "-1": 2.98}, "formation_energy_with_fermi_level_in_mid_gap_eV": 1.27, "growth_for_these_energies": {"favours_the_defect": "most", "chemical_potentials_from_elements_at_0_K_eV": {"H": -0.71}, "in_equilibrium_with": ["H₂ gas at 1000 K and 1 bar"]}}, "ground_state": {"method": "r²SCAN+rVV10", "program": "our DFT code", "energy_above_hull_meV_per_atom": 11, "magnetic_order": "none"}, "notes_on_the_results": {"notes": ["Aligned by the mean electrostatic potential, HSE06's valence-band top lies 0.22 eV below r²SCAN+rVV10's, and its conduction-band bottom 0.13 eV above r²SCAN+rVV10's, whose gap is 0.89 eV with the supercell's settings. Unless it is said below, a deep level stays put while those edges move, so its depth changes by that edge's shift.", "The level (+1/−1) takes more than one electron at once, but there the charge 0 lies 0.07 eV higher by a hydrogen-like estimate, so near that a negative U isn't shown.", "At a charge of +1, it has 1 P at 1.42 Å. At a charge of −1, it has 1 In at 1.94 Å.", "The level (+1/−1) lies so near the conduction-band bottom that the charge −1 may not be stable. Only its likeliest places were calculated, so a lower one may have been missed. Only the nearest neighbours are listed, so longer bonds may be left out.", "The remaining notes are on the crystal's structure and ground state.", "At its size, the gap in r²SCAN+rVV10 is typically 20 to 40% too narrow, by our tests, and can be under half the real one."]}, "run_times": {"this_property": ["Our DFT code, r²SCAN single point, 2 runs (10 atoms): 10 s (49 k-points) and 15 s (196 k-points) on 4 vCPUs.", "Our DFT code, r²SCAN single point with band energies, 2 runs (10 atoms, 121 k-points): 14 s (bands at 3 k-points) and 24 s (bands at 72 k-points) on 4 vCPUs (AMD EPYC).", "Our DFT code, HSE06 single point with band energies (10 atoms, 100 k-points, bands at 1 k-point): 2.1 min on 16 vCPUs (AMD EPYC).", "Our DFT code, r²SCAN single point with band energies (10 atoms, 100 k-points, bands at 4 k-points): 13 s on 4 vCPUs (AMD EPYC).", "Our DFT code, r²SCAN DFPT Γ-point phonons, permittivity and Born charges with their ground state (10 atoms, 121 k-points, 484-point k-mesh for the density and further k-points of its own for the field's response): 2.1 min on 16 vCPUs (AMD EPYC).", "pydefect, finite-size charge corrections, 16 runs: 2 to 5 s each on 4 vCPUs (AMD EPYC), summing to 49 s.", "Its runs, timed or not, include those on the perfect crystal, and any on an element, but not those behind its hull of competing phases."]}}